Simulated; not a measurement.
{"formula": "GdB12", "space_group": "Fm-3m", "property": "Mössbauer parameters", "of": {"nucleus": "155Gd"}, "method": {"name": "r²SCAN", "program": "dft", "known_error": "In our tests its isomer shifts missed 17 measured ones by 0.02 mm/s on average, of a range of 0.7."}, "notes": ["The parameters are for atoms at rest. Velocities are for the γ ray of 86.5 keV. The coupling is eQVzz, for the ground level's tabulated quadrupole moment Q of +1270 mb (Stone, IAEA, INDC(NDS)-0833, 2021).", "The isomer shift is against a source in SmPd₃, from the density at the nucleus by a straight line that is fitted to the measured shifts of 17 sites. Thirteen of those sites are in closely related silicides, and none is in an oxide. In our tests on three metals, Vzz was 0.4 to 1.6 times the measured one.", "Spin–orbit coupling is left out, which can move the gradients at and beside Gd. In our tests it moved some heavy elements' by next to nothing, and Bi's in Bi₂Se₃ by over half.", "The gradients are those of the magnetic state, whose order, uneven filling of the orbitals or slight distortion can give a site a gradient or an asymmetry that the structure's symmetry forbids.", "The remaining notes are on the crystal's structure and ground state.", "r²SCAN can choose the wrong magnetic order in a metal."], "structure": {"cell": {"a": 7.509}, "sites": [["Gd", "4a", 0, 0, 0], ["B", "48i", 0.5, 0.1688, 0.1688]], "relaxed_in": "r²SCAN", "starting_structure": "a calculated one from the Materials Project"}, "values": {"sites": {"Gd": {"isomer_shift_mm_per_s": 0.59, "quadrupole_coupling_mm_per_s": null}}}, "ground_state": {"method": "r²SCAN", "program": "dft", "energy_above_hull_meV_per_atom": 14, "magnetic_order": "antiferromagnetic"}, "notes_on_the_results": {"notes": ["At Gd the calculation gives a quadrupole coupling eQVzz of −0.02 mm/s, from Vzz = −0.040 along ⟨111⟩ and η = 0 (a coarser mesh of k-points changes it by 0.03 mm/s), with Vzz in 10²¹ V/m². The mesh changes the quadrupole coupling by more than its size, so it isn't given as a value.", "No hyperfine field is given, since in our tests at Eu and Gd its contact part was 3 to 8 times the whole measured field.", "The structure's symmetry would allow no gradient at Gd, but the magnetic order, or a distortion too slight to be shown, breaks that symmetry."]}, "run_times": {"this_property": ["r²SCAN single point with electric field gradients, 2 runs (26 atoms, spin-polarised): 11 s (500 k-points) and 11 s (256 k-points) on 16 vCPUs (AMD EPYC)."]}}